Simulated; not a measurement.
{"formula": "AgAu3S2", "space_group": "R-3m", "property": "infrared spectrum", "method": {"name": "r²SCAN+rVV10, from the harmonic vibrations at Γ and the Born charges, with the response to a field in r²SCAN", "program": "dft", "known_error": "In our tests of r²SCAN on 200 measured infrared and Raman lines of 41 crystals, half of the frequencies were within 1.6% and nine in ten within 7%, soft ones worst, but no intensity was compared with a measurement."}, "notes": ["Only a few kinds of bond are examined in naming a mode's motion, so it may also stretch others.", "The lines are at their harmonic, transverse frequencies, and a negative one is imaginary. Stability away from Γ wasn't calculated. Intensities are areas, averaged over directions and for a mole of the formula as it's written. A relative one has the largest as 100, and is null where symmetry forbids the line. Brackets give the direction of the field that is absorbed. Only the main shares of the kinetic energy are given.", "The values leave out spin–orbit coupling.", "The remaining notes are on the crystal's structure and ground state.", "r²SCAN+rVV10 puts Cu's and Ag's filled d levels too high, so such a compound's gap is typically 0.6 to 1.1 eV too narrow, and can close.", "With spin–orbit coupling a gap in r²SCAN+rVV10 is usually too narrow, so it needn't be nearer the real one than the gap without."], "caution": "Some of these results are doubtful; see the notes after them.", "structure": {"cell": {"a": 6.432, "c": 11.387}, "sites": [["Ag", "3a", 0, 0, 0], ["Au", "9e", 0.5, 0, 0], ["S", "6c", 0, 0, 0.2143]], "relaxed_in": "r²SCAN+rVV10", "starting_structure": "a calculated one, made by putting other elements into a structure from the Materials Project or the Crystallography Open Database and relaxing it with the learned potential PET-OMat"}, "values": {"infrared_active_lines": 7, "strongest_line_cm-1": 341, "its_intensity_km_per_mol": 120, "total_intensity_km_per_mol": 193, "highest_polar_longitudinal_frequency_cm-1": 395, "lines": [{"frequency_cm-1": -8, "symmetry": "Eu (⊥ c)", "relative_intensity": 31, "raman_active": false, "kinetic_energy": "Ag 81%, Au 18%"}, {"frequency_cm-1": 37, "symmetry": "A1u", "relative_intensity": null, "raman_active": false, "kinetic_energy": "Au 100%"}, {"frequency_cm-1": 57, "symmetry": "Eu (⊥ c)", "relative_intensity": 3, "raman_active": false, "kinetic_energy": "Au 95%"}, {"frequency_cm-1": 81, "symmetry": "Eu (⊥ c)", "relative_intensity": 0, "raman_active": false, "kinetic_energy": "Au 90%"}, {"frequency_cm-1": 86, "symmetry": "A2u (∥ c)", "relative_intensity": 4, "raman_active": false, "kinetic_energy": "Au 68%, Ag 25%"}, {"frequency_cm-1": 163, "symmetry": "A2u (∥ c)", "relative_intensity": 2, "raman_active": false, "kinetic_energy": "Ag 57%, Au 43%"}, {"frequency_cm-1": 325, "symmetry": "Eg", "relative_intensity": null, "raman_active": true, "kinetic_energy": "S 100%", "motion": "stretches Au–S"}, {"frequency_cm-1": 341, "symmetry": "Eu (⊥ c)", "relative_intensity": 100, "raman_active": false, "kinetic_energy": "S 80%, Au 20%", "motion": "stretches Au–S"}, {"frequency_cm-1": 381, "symmetry": "A1g", "relative_intensity": null, "raman_active": true, "kinetic_energy": "S 100%", "motion": "stretches Au–S and Ag–S"}, {"frequency_cm-1": 394, "symmetry": "A2u (∥ c)", "relative_intensity": 20, "raman_active": false, "kinetic_energy": "S 84%", "motion": "stretches Au–S and Ag–S"}]}, "ground_state": {"method": "r²SCAN+rVV10", "program": "dft", "energy_above_hull_meV_per_atom": 34, "magnetic_order": "none"}, "notes_on_the_results": {"notes": ["By symmetry, the optical modes are A1g + Eg, seen in Raman spectra alone; 3A2u + 4Eu, seen in infrared spectra alone; and A1u, seen in neither.", "The Born charges, as means over directions and each element's atoms, are 1.31 for Ag, 0.10 for Au and −0.81 for S. A line's dipole needn't follow from the mean Born charges, since their principal values run from −0.43 to 1.03 for Au.", "The lowest vibration at Γ, at 8i cm⁻¹, is too near zero to tell whether the crystal would distort.", "The remaining notes are on the crystal's structure and ground state.", "The crystal's relaxation moved far from the starting structure."]}, "run_times": {"this_property": ["r²SCAN+rVV10 finite-difference Γ-point phonons with their ground state (6 atoms, 5×5×5 k-mesh): 19 s on 16 vCPUs (AMD EPYC).", "r²SCAN DFPT permittivity and Born charges with their ground state (6 atoms, 5×5×5 k-mesh, further k-points of its own for the field's response): 45 s on 4 vCPUs (AMD EPYC).", "Together these used 8.1 vCPU-minutes."]}}